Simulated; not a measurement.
{"formula": "VFe4Ga", "space_group": "Cmmm", "property": "optical response and colour of a metal", "method": {"name": "r²SCAN", "program": "dft", "known_error": "In our tests on 21 metals, its reflectance near 633 nm missed the measured one by 4 percentage points in the median, but by 19 to 28 in copper, TiN and AuAl₂, and in an earlier test by 38 in VN."}, "notes": ["The spectrum is that of independent particles, without local fields or spin–orbit coupling. The free electrons' damping isn't calculated, but taken as 0.1 eV. The transitions between bands are smeared by 0.1 eV, and their lifetimes, which would smooth peaks and dips, are left out.", "A reflectance is a flat surface's at normal incidence, and the colour is that of its mirror reflection in daylight. They and ε are means over polarisations. The film is free-standing and has that mean ε, and the sunlight is AM1.5G. The sphere is far smaller than the wavelength, and a value for a range is a mean over photon energy. The dip is the lowest clear local minimum from 390 to 750 nm, and its place is only rough.", "These are the figures of the magnetic order that is given, and can change much with that order. The plasma energy and colour can be far off if the moments are false.", "The lowest plasmon is taken as the first energy at which ε₁ rises through zero with an ε₂ under 2, or under 5 if that zero is sharp. The strongest peak of energy loss can lie far higher. Over 8 eV ε₁ often grazes zero, so the plasmon can be many eV wide, and another zero could have counted. Its energy hasn't been tested against measurement.", "The remaining notes are on the crystal's structure and ground state.", "r²SCAN puts the magnetic metals Cr, Fe and Co too low in energy beside many of their compounds, so one that has been made can seem unstable, most of all where that element is among its competing phases.", "r²SCAN can give a metal moments that are too large, or that the real one lacks, and can choose the wrong order."], "structure": {"cell": {"a": 4.138, "b": 8.538, "c": 4.184}, "sites": [["V", "2a", 0, 0, 0], ["Fe", "4i", 0, 0.3297, 0], ["Fe", "4j", 0, 0.174, 0.5], ["Ga", "2c", 0.5, 0, 0.5]], "relaxed_in": "r²SCAN", "starting_structure": "a calculated one from the Alexandria database"}, "values": {"unscreened_plasma_energy_of_free_electrons_eV": 3.94, "least_unscreened_plasma_energy_over_polarisations_eV": 3.5, "polarisation_of_plasmon_and_onset": "along c", "lowest_plasmon_eV": 15.9, "interband_onset_eV": null, "reflectance_percent": {"450 nm": 55, "550 nm": 54, "633 nm": 55, "650 nm": 55}, "permittivity_at_633_nm": {"ε1": 4.9, "ε2": 25}, "dip_in_reflectance": {"wavelength_nm": 500, "reflectance_percent": 53}, "interband_ε2": {"0.5 eV": 54, "0.75 eV": 37, "1 eV": 29, "1.25 eV": 27, "1.5 eV": 28, "2 eV": 25, "3 eV": 23, "5 eV": 7.2}, "colour_CIELAB": {"L*": 79, "a*": 1, "b*": 0, "C*": 1}, "sunlight_absorbed_by_an_opaque_piece_percent": 42, "daylight_through_a_10_nm_film_percent": 18, "width_of_hyperbolic_range_eV": 0.0, "absorption_of_a_small_sphere_in_water_um2_per_um3": {"400 to 700 nm": 10, "700 to 1350 nm": 4.5}, "mean_interband_ε2_from_800_to_2500_nm": 33}, "ground_state": {"method": "r²SCAN", "program": "dft", "energy_above_hull_meV_per_atom": 22, "magnetic_order": "ferrimagnetic"}, "notes_on_the_results": {"notes": ["The free electrons' plasma energy is 3.94 eV (3.9 along a, 3.5 along b and 4.3 along c). The plasmon is given for light polarised along c, where the crystal conducts best. That polarisation's ε₁ first rises through zero at 1.09 eV, but with an ε₂ of 25 that is too damped to count as a plasmon. The lowest zero that is sharp, or has little loss, is the plasmon at 15.90 eV.", "For light polarised along c, the ε₂ of the transitions between bands is already over 1 at 0.3 eV, the lowest energy that is looked at, so no onset is given. A clear window, in which it stays under 1 just above the plasmon, is looked for only where the plasmon lies under 5 eV.", "At 633 nm, depending on the polarisation, it reflects 55% along a, 56% along b and 54% along c, a contrast of 2 points.", "The absorption of a small sphere of it in water has no strong, clear peak between 0.5 and 5 eV, but rises to 74 μm² per μm³ by 5 eV. The sphere's plasmon needs ε₁ near −3.5 and a small ε₂.", "From 0.64 eV to 1.08 eV, ε₁ is negative for one polarisation and positive for another, and that is the widest of several such stretches. But to count as hyperbolic it has to be larger in size than ε₂ in both, and no such range is 0.05 eV wide. Within that stretch it comes nearest at 0.96 eV, where ε is 1.1 + 30i along a, 9.7 + 36i along b and −7.7 + 27i along c."]}, "run_times": {"this_property": ["r²SCAN single point with independent-particle optics (6 atoms, 1,152 k-points, 288-point k-mesh for the optics, 101 bands, k·p interpolation between the k-points, spin-polarised): 2.5 min on 4 vCPUs (Intel Xeon)."]}}